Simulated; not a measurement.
{"formula": "Ce2VWN6", "space_group": "P2_1/c", "property": "magnetic ground state among collinear orders", "method": {"name": "r²SCAN", "program": "dft", "known_error": "On compounds of Ce, Yb and the actinides in our tests, it told rightly whether a magnet has a net moment or is an antiferromagnet in 29 of 41, and gave moments to 30 of 43 that have no magnetic order. Its competing phases and elements may have used any of our builds. Put on one zero, their energies agreed within 0.13 meV per atom in nine of ten, but about one magnetic run in fifty ended in another state."}, "notes": ["The values leave out spin–orbit coupling.", "r²SCAN leaves the 4f electron of trivalent Ce at the Fermi level, which can make an insulator a metal. A partly filled 4f shell has several states in r²SCAN, and a calculation can end in one that is up to 0.1 eV per atom above the lowest."], "structure": {"cell": {"a": 5.451, "b": 5.52, "c": 9.468, "beta": 125.14}, "sites": [["Ce", "4e", 0.2526, 0.0445, 0.7494], ["V", "2a", 0, 0, 0], ["W", "2d", 0.5, 0, 0.5], ["N", "4e", 0.1727, 0.0166, 0.2473], ["N", "4e", 0.2375, 0.7029, 0.0385], ["N", "4e", 0.3354, 0.199, 0.0391]], "relaxed_in": "r²SCAN", "starting_structure": "a calculated one from the Alexandria database"}, "values": {"magnetic_order": "none", "kind_of_order_is_decided_in_this_method": true, "net_moment_μB_per_formula_unit": 0.0}, "ground_state": {"method": "r²SCAN", "program": "dft", "energy_above_hull_meV_per_atom": 26}, "notes_on_the_results": {"notes": ["No lower state came from starting with parallel or opposed spins. The first, coarse run had moments, which died in the relaxation."]}}